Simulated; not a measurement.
{"formula": "ZrB2", "space_group": "P6/mmm", "property": "the elastic constants, and the bulk, shear and Young's moduli", "method": {"name": "small strains, starting from the crystal as relaxed in optB86b-vdW", "program": "VASP 6.6.1", "run_in": "optB86b-vdW", "as_run": ["VASP strained the relaxed crystal, in optB86b-vdW."], "in_general": "The cell is strained slightly along each independent direction, its atoms are relaxed, and the elastic constants are read from the stresses, in the ground state's own method and magnetic order. The moduli are Hill's means for a dense polycrystal at 0 K. They say how a perfect crystal gives at first, and nothing of when it yields or breaks. Our DFT code, VASP or ABINIT gives the forces and stresses, and our own scripts fit the constants to them. Outside our DFT code they also relax the atoms, and they correct VASP's stress for its cutoff."}, "notes": ["VASP strained the relaxed crystal, in optB86b-vdW."], "structure": {"cell": {"a": 3.166, "c": 3.538}, "sites": [["Zr", "1a", 0, 0, 0], ["B", "2d", "1/3", "2/3", 0.5]], "relaxed_in": "optB86b-vdW", "starting_structure": "a measured one from the Crystallography Open Database"}, "values": {"bulk_modulus_in_GPa": 242, "shear_modulus_in_GPa": 232, "Young's_modulus_in_GPa": 527}, "notes_on_the_results": {"notes": ["Elastic constants in GPa (atoms relaxed under strains of about 2%, x along a and y in the plane of a and b): C₁₁ = 563, C₁₂ = 58.6, C₁₃ = 127, C₃₃ = 434, C₄₄ = 254.", "A polycrystal, by Hill's mean: bulk modulus 242 GPa, shear modulus 232 GPa, Young's modulus 527 GPa, Poisson's ratio 0.14."]}, "run_times": {"this_calculation": ["The learned potential PET-OMat, finite-difference Hessian to precondition DFT's relaxation, 4 runs (3 atoms): 1 to 11 s each on 4 vCPUs (AMD EPYC), summing to 24 s.", "VASP, optB86b-vdW relaxation in a fixed cell for the elastic constants, 4 runs (3 atoms, 11,109 k-points): from 34 s (1 step) to 4.5 min (2 steps) on 16 vCPUs, summing to 10 min.", "Together these used 2.7 vCPU-hours."]}}